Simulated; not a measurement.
{"series": "Core levels after a step on amorphous SiO₂ with 4.1 OH per nm²: first GeL₄ binds at O–H and loses L as HL; and in this step the grafted group loses L as HL to another O–H", "what_changes": "the ligand L", "about": "These values are gathered from the members' own records, and the series may have further members that aren't given here. A pair of members is compared in the methods that have both. The methods disagree on it if two put it in opposite orders, each by more than any stated margin, and it's otherwise too close to tell if one is within that margin. Signs are counted likewise. A percentage is null where the mean size is within the margin. Agreement between methods doesn't show that they're right.", "quantities": [{"quantity": "Ge 3d5/2 binding energy from the clean face's vacuum level, in eV", "methods_and_checks": ["Plane-wave PAW DFT in VASP 6.6.1, as the difference of total energies with and without a core hole, corrected on a surface for the hole's periodic images. Each functional takes the same structure, which r²SCAN+rVV10 in our DFT code relaxed, mostly from a learned potential's proposal. Each element's binding energies are tied to one measured line, so the functionals' agreement on their size shows little, and it's their changes between members that test them. The runs have a frozen core, and on our test molecules r²SCAN's 2p shifts of Al, Si, P and S were on average 6 to 7% larger than all-electron PySCF's, by up to 0.6 eV, and some metals' were off by as large a share or more. A small shift whose initial- and final-state parts nearly cancel can be off by a larger one. A member with unlike atoms of an element gives the sort that its note names. Unless the quantity names an element, that atom can be of another element from one member to the next, as the one that binds comes first. Outside metals each face has its own zero, its vacuum level, so a change of binding energy between faces includes that of their potentials, and spectra wouldn't show it as it stands. Members can differ in their site and coverage, and their own records have the known errors."], "members": [{"member": "Cl", "note": "3d5/2 of Ge in Cl2Ge, bonded to 2 Cl, and to 2 O of the surface; its sort is unchecked against measurements", "r²SCAN": 38.57, "HSE06": 38.7, "PBEsol": 38.4}, {"member": "F", "note": "3d5/2 of Ge in F2Ge, bonded to 2 F, and to 2 O of the surface; its sort is unchecked against measurements", "r²SCAN": 39.43, "HSE06": 39.6, "PBEsol": 39.25}, {"member": "I", "note": "3d5/2 of Ge in GeI2, bonded to 2 I, and to 2 O of the surface; its sort is unchecked against measurements", "r²SCAN": 38.27, "HSE06": 38.4, "PBEsol": 38.12}], "agreement": {"margin": 0.1, "all methods": {"on_each_member's_sign": {"agree": 3, "disagree": 0}, "on_each_pair's_order": {"agree": 3, "disagree": 0}}, "HSE06 against r²SCAN": {"on_each_member's_sign": {"agree": 3, "disagree": 0}, "on_each_pair's_order": {"agree": 3, "disagree": 0}, "mean_difference": 0.143, "mean_absolute_difference_as_percent_of_the_mean_size": 0.4, "mean_absolute_difference_in_changes_between_members_as_percent_of_their_mean_size": 3.4}, "PBEsol against r²SCAN": {"on_each_member's_sign": {"agree": 3, "disagree": 0}, "on_each_pair's_order": {"agree": 3, "disagree": 0}, "mean_difference": -0.167, "mean_absolute_difference_as_percent_of_the_mean_size": 0.4, "mean_absolute_difference_in_changes_between_members_as_percent_of_their_mean_size": 2.6}}}, {"quantity": "shift from the substrate's own line, of a surface atom that the species has changed, in eV", "methods_and_checks": ["Plane-wave PAW DFT in VASP 6.6.1, as the difference of total energies with and without a core hole, corrected on a surface for the hole's periodic images. Each functional takes the same structure, which r²SCAN+rVV10 in our DFT code relaxed, mostly from a learned potential's proposal. Each element's binding energies are tied to one measured line, so the functionals' agreement on their size shows little, and it's their changes between members that test them. The runs have a frozen core, and on our test molecules r²SCAN's 2p shifts of Al, Si, P and S were on average 6 to 7% larger than all-electron PySCF's, by up to 0.6 eV, and some metals' were off by as large a share or more. A small shift whose initial- and final-state parts nearly cancel can be off by a larger one. A member with unlike atoms of an element gives the sort that its note names. Unless the quantity names an element, that atom can be of another element from one member to the next, as the one that binds comes first. Outside metals each face has its own zero, its vacuum level, so a change of binding energy between faces includes that of their potentials, and spectra wouldn't show it as it stands. Members can differ in their site and coverage, and their own records have the known errors."], "members": [{"member": "Cl", "note": "1s of surface O bonded to Si, and to Ge of the species; its sort is unchecked against measurements", "r²SCAN": -0.12, "HSE06": -0.07, "PBEsol": -0.06}, {"member": "F", "note": "1s of surface O bonded to Si, and to Ge of the species; its sort is unchecked against measurements", "r²SCAN": 0.37, "HSE06": 0.4, "PBEsol": 0.39}, {"member": "I", "note": "1s of surface O bonded to Si, and to Ge of the species; its sort is unchecked against measurements", "r²SCAN": -0.35, "HSE06": -0.31, "PBEsol": -0.3}], "agreement": {"margin": 0.1, "all methods": {"on_each_member's_sign": {"agree": 2, "disagree": 0, "too_close_to_tell": 1}, "on_each_pair's_order": {"agree": 3, "disagree": 0}}, "HSE06 against r²SCAN": {"on_each_member's_sign": {"agree": 2, "disagree": 0, "too_close_to_tell": 1}, "on_each_pair's_order": {"agree": 3, "disagree": 0}, "mean_difference": 0.04, "mean_absolute_difference_as_percent_of_the_mean_size": 14.3, "mean_absolute_difference_in_changes_between_members_as_percent_of_their_mean_size": 2.8}, "PBEsol against r²SCAN": {"on_each_member's_sign": {"agree": 2, "disagree": 0, "too_close_to_tell": 1}, "on_each_pair's_order": {"agree": 3, "disagree": 0}, "mean_difference": 0.0433, "mean_absolute_difference_as_percent_of_the_mean_size": 15.5, "mean_absolute_difference_in_changes_between_members_as_percent_of_their_mean_size": 5.6}}}]}